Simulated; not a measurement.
{"formula": "Cs4KTl3Br8", "space_group": "R-3m", "property": "electric field gradients and quadrupole couplings", "method": {"name": "r²SCAN+rVV10", "program": "dft", "known_error": "In our tests on 74 crystals, 83 quadrupole couplings of various elements lay typically 10% from the measured ones, and within 25% four times in five, though small ones can be far off."}, "notes": ["The gradients are for atoms at rest. Vzz is the tensor's principal value of largest size. A coupling is the size of eQVzz/h, for the isotope's tabulated quadrupole moment Q (Stone, IAEA, INDC(NDS)-0833, 2021). A site's number counts its element's sites in the structure's order.", "Spin–orbit coupling is left out, which can move the gradients at and beside Tl. In our tests it moved some heavy elements' by next to nothing, and Bi's in Bi₂Se₃ by over half.", "We haven't compared a gradient at Tl with measurement, so the known error doesn't cover it.", "The remaining notes are on the crystal's structure and ground state.", "Without spin–orbit coupling, the gap in r²SCAN+rVV10 of a halide of Tl or Pb is typically about 10% too narrow.", "With spin–orbit coupling a gap in r²SCAN+rVV10 is usually too narrow, so it needn't be nearer the real one than the gap without."], "values": {"sites": {"Cs1": {"Vzz_1e21_V_per_m2": -3.55, "asymmetry": 0.0, "isotope": "133Cs", "quadrupole_coupling_size_MHz": 0.294, "highest_NQR_line_MHz": 0.063}, "Cs2": {"Vzz_1e21_V_per_m2": -3.69, "asymmetry": 0.06, "isotope": "133Cs", "quadrupole_coupling_size_MHz": 0.306, "highest_NQR_line_MHz": 0.066}, "K": {"Vzz_1e21_V_per_m2": 0.64, "asymmetry": 0.0, "isotope": "39K", "quadrupole_coupling_size_MHz": 0.936, "highest_NQR_line_MHz": 0.468}, "Tl": {"Vzz_1e21_V_per_m2": 2.62, "asymmetry": 0.19}, "Br1": {"Vzz_1e21_V_per_m2": -0.32, "asymmetry": 0.0, "Vzz_axis": "along c", "isotope": "79Br", "quadrupole_coupling_size_MHz": 2.36, "highest_NQR_line_MHz": 1.18}, "Br2": {"Vzz_1e21_V_per_m2": -2.02, "asymmetry": 0.11, "Vzz_axis": "along its bonds to Cs and K", "isotope": "79Br", "quadrupole_coupling_size_MHz": 15.1, "highest_NQR_line_MHz": 7.57}}}, "structure": {"cell": {"a": 9.743, "c": 23.927}, "sites": [["Cs", "3a", 0, 0, 0], ["Cs", "9e", 0.5, 0, 0], ["K", "3b", 0, 0, 0.5], ["Tl", "9d", 0.5, 0, 0.5], ["Br", "6c", 0, 0, 0.2421], ["Br", "18h", 0.1653, 0.8347, 0.5747]], "relaxed_in": "r²SCAN+rVV10", "starting_structure": "a calculated one from the Alexandria database"}, "ground_state": {"method": "r²SCAN+rVV10", "program": "dft", "energy_above_hull_meV_per_atom": 43, "magnetic_order": "none"}, "notes_on_the_results": {"notes": ["By Löwdin's projections, Br1's p orbital along the axis of Vzz holds 1.80 electrons, and the two across it 1.80 each on average; Br2's p orbital along the axis of Vzz holds 1.86 electrons, and the two across it 1.80 each on average. These counts move charge from anions to cations, so they compare only between sites with like neighbours, and to about 0.03 electron. In our tests an imbalance of under 0.2 electron followed the gradient poorly."]}, "run_times": {"this_property": ["r²SCAN+rVV10 single point with electric field gradients (16 atoms, 4×4×4 k-mesh): 30 s on 4 vCPUs (Intel Xeon).", "r²SCAN+rVV10 single point (16 atoms, 4×4×4 k-mesh): 44 s on 4 vCPUs (Intel Xeon).", "Together these used 4.9 vCPU-minutes."]}}